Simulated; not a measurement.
{"formula": "ScAlF6", "space_group": "R-3", "property": "elastic stiffness", "method": {"name": "r²SCAN, from the stresses under strains of about 1% with the atoms relaxed, at 0 K", "program": "dft", "known_error": "In our tests of r²SCAN on semiconductors and insulators without moments, the bulk modulus was typically 6% from the measured one (167 crystals), and the shear modulus 4%, mostly too high (57)."}, "notes": ["The constants are the independent ones, in Voigt's notation, with x along a and y in the plane of a and b.", "The first three moduli are a polycrystal's, as Hill's means of Reuss's and Voigt's bounds, and they give the sound speeds and the Debye temperature. The hydrostatic bulk modulus is a single crystal's, in the limit of zero pressure. The minimum conductivity is Cahill's estimate of what vibrations alone would carry in the same solid fully disordered, at high temperature, and isn't the crystal's.", "An elastically stable crystal can still have unstable vibrations.", "The remaining notes are on the crystal's structure and ground state.", "The gap of a halide in r²SCAN is typically 25 to 35% too narrow, by our tests."], "caution": "Some of these results are doubtful; see the notes after them.", "structure": {"cell": {"a": 5.223, "c": 13.234}, "sites": [["Sc", "3a", 0, 0, 0], ["Al", "3b", 0, 0, 0.5], ["F", "18f", 0.0817, 0.3138, 0.5787]], "relaxed_in": "r²SCAN", "starting_structure": "a calculated one from the Open Quantum Materials Database"}, "values": {"bulk_modulus_GPa": 21.2, "shear_modulus_GPa": 38.8, "young_modulus_GPa": 72.3, "poisson_ratio": -0.07, "elastically_stable": true, "elastic_constants_GPa": {"C11": 67.3, "C12": -35.6, "C13": 18.1, "C33": 104, "C44": 52.3, "C14": -25.4, "C15": -5.6}, "density_g_per_cm3": 2.96, "hydrostatic_bulk_modulus_GPa": 15.8, "bulk_modulus_bounds_GPa": [15.8, 26.6], "shear_modulus_bounds_GPa": [30.6, 47.0], "universal_anisotropy_index": 3.4, "bulk_over_shear_modulus": 0.55, "young_moduli_along_x_y_z_GPa": [38.2, 38.2, 82.8], "linear_compressibilities_along_x_y_z_per_TPa": [32.5, 32.5, -1.71], "longitudinal_sound_speed_km_per_s": 4.96, "transverse_sound_speed_km_per_s": 3.62, "mean_sound_speed_km_per_s": 3.91, "debye_temperature_K": 494, "minimum_lattice_thermal_conductivity_W_per_m_K": 1.2}, "ground_state": {"method": "r²SCAN", "program": "dft", "energy_above_hull_meV_per_atom": 0, "magnetic_order": "none"}, "notes_on_the_results": {"notes": ["The crystal is so anisotropic that its polycrystal's moduli are only a rough guide."]}, "run_times": {"this_property": ["r²SCAN relaxation in a fixed cell for the elastic constants, 4 runs (8 atoms, 6×6×6 k-mesh): from 11 s to 16 s (both of those: 4 steps) on 16 vCPUs (Intel Xeon), summing to 54 s.", "r²SCAN relaxation in a fixed cell for the elastic constants (8 atoms, 6×6×6 k-mesh, 2 steps): 8 s on 4 vCPUs (Intel Xeon).", "Together these used 15 vCPU-minutes."]}}